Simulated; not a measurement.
{"formula": "Ba2Pd2Ag", "space_group": "C2/c", "property": "relaxed structure and formation energy", "method": {"name": "r²SCAN", "program": "dft", "known_error": "On alloys and other crystals with few anions or none in our tests, it missed measured formation enthalpies by 0.05 eV per atom and volumes by 1.5% on average. Its competing phases and elements may have used any of our builds. Put on one zero, their energies agreed within 0.13 meV per atom in nine of ten, but about one magnetic run in fifty ended in another state."}, "notes": ["A learned potential took the relaxation's first steps, and DFT finished it. No distortion of lower symmetry was looked for, except any that an order of spins or orbitals brings, so the crystal may be unstable against one.", "The hull is built from a list of measured and predicted phases of these elements, in the same method. Most of those were relaxed by a learned potential and then loosely by DFT, which in a few left the potential's cell as it was.", "In our tests the cohesive energies of 22 transition metals missed by 0.4 eV per atom on average, and a compound carries its elements' errors in proportion.", "The states at the Fermi level are averaged over about 0.1 eV.", "The formation energy is relative to bcc Ba, fcc Pd (ferromagnetic in r²SCAN, unlike the real metal; the moments lower that metal by about 10 meV per Pd atom) and fcc Ag."], "values": {"formation_energy_eV_per_atom": -0.502, "energy_above_hull_meV_per_atom": 16, "cohesive_energy_eV_per_atom": 3.53, "band_gap_eV": 0.0, "states_at_fermi_level_per_eV_per_atom": 0.38, "unenhanced_sommerfeld_coefficient_mJ_per_K2_per_mol_of_atoms": 0.89, "density_g_per_cm3": 7.37, "volume_Å3_per_atom": 26.81, "magnetic_order": "none", "dimensions_of_bonding": 3, "is_polar": false, "nearest_neighbours_Å": {"Pd–Ag": 2.83, "Ba–Pd": 3.18}, "neighbours": {"Ba": "6 Pd at 3.18 to 3.47 Å, 4 Ag at 3.47 to 3.77 Å and 5 Ba at 3.83 to 3.99 Å", "Pd": "2 Ag at 2.83 and 2.86 Å, 2 Pd at 2.84 and 3.11 Å and 6 Ba at 3.18 to 3.47 Å", "Ag": "4 Pd (2 at 2.83 and 2 at 2.86 Å) and 8 Ba at 3.47 to 3.77 Å [distorted icosahedron]"}, "lowest_mixture_of_other_formulas": [{"formula": "Ba2Pd3", "space_group": "Cmce", "share_of_atoms": 0.5, "formation_energy_eV_per_atom": -0.626, "structure_is_from": "OQMD"}, {"formula": "BaAg2", "space_group": "P6/mmm", "share_of_atoms": 0.3, "formation_energy_eV_per_atom": -0.291, "structure_is_from": "the Materials Project"}, {"formula": "BaPd", "space_group": "P6_3/mmc", "share_of_atoms": 0.2, "formation_energy_eV_per_atom": -0.589, "structure_is_from": "the Materials Project"}], "energy_above_that_mixture_meV_per_atom": 16}, "structure": {"cell": {"a": 10.236, "b": 6.061, "c": 8.914, "beta": 104.13}, "sites": [["Ba", "8f", 0.15, 0.1438, 0.1521], ["Pd", "8f", 0.1308, 0.3675, 0.5041], ["Ag", "4e", 0, 0.639, 0.25]], "relaxed_in": "r²SCAN", "before_relaxation": {"source": "a calculated one from the Alexandria database", "space_group": "C2/c", "cell": {"a": 10.437, "b": 6.136, "c": 8.952, "beta": 103.92}, "sites": [["Ba", "8f", 0.1499, 0.1434, 0.1515], ["Pd", "8f", 0.1323, 0.3657, 0.5039], ["Ag", "4e", 0, 0.6386, 0.25]]}}, "notes_on_the_results": {"notes": ["The BaAg₂ in the mixture lies 7 meV per atom below a measured form, which is in space group Imma (COD 2009180).", "Another structure of this formula, one built by analogy with a form of Ca₂Pd₂Ag, in space group Immm, lies 3 meV per atom below the crystal, which counts as a tie, and has nearly the same volume.", "No lower state came from starting with parallel spins."]}, "run_times": {"relaxation_and_ground_state": ["The learned potential PET-MAD, first guess at the structure, which DFT may not use (10 atoms): 11 s on 4 vCPUs (AMD EPYC).", "r²SCAN single point, 2 runs (10 atoms): 13 s (42 k-points, spin-polarised) and 16 s (120 k-points, light settings) on 4 vCPUs.", "r²SCAN single point, 3 runs (10 atoms): from 9 s (120 k-points, spin-polarised, light settings) to 23 s (384 k-points) on 16 vCPUs (AMD EPYC), summing to 41 s.", "r²SCAN relaxation (10 atoms, 160 k-points, 4 steps): 14 s on 16 vCPUs (AMD EPYC).", "r²SCAN single point with band energies (10 atoms, 192 k-points, bands at 232 k-points): 24 s on 16 vCPUs (AMD EPYC).", "Together these used 24 vCPU-minutes."]}}